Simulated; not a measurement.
{"formula": "C5H6N2OS", "space_group": "P2_1/c", "property": "band gap", "method": {"name": "HSE06, without phonons or spin–orbit coupling, but for the values that name the coupling", "program": "dft", "known_error": ""}, "notes": ["HSE06's band edges were sought on its k-mesh, at points where the ground state's bands lie at or near their edges, and where its own levels pointed to a narrower gap. So a place that symmetry doesn't fix is usually taken from those bands, and is only rough.", "Coordinates of k are in the reciprocal axes of the conventional cell."], "caution": "The crystal's structure or ground state is in some doubt; see the notes after the results.", "values": {"band_gap_eV": 3.73, "gap_type": "indirect", "valence_top_at": "zone-boundary point k = (0.5, 0, 0)", "conduction_bottom_at": "near k = (0.21, 0, 0.08)", "least_direct_gap_eV": 3.79, "least_direct_gap_at": "zone-boundary point k = (0.5, 0, 0)", "band_gap_with_spin_orbit_eV": 3.73}, "structure": {"cell": {"a": 4.134, "b": 14.319, "c": 10.026, "beta": 89.93}, "sites": [["C", "4e", 0.0672, 0.2013, 0.1503], ["C", "4e", 0.1191, 0.1329, 0.6294], ["C", "4e", 0.1358, 0.6934, 0.4554], ["C", "4e", 0.2275, 0.7217, 0.0223], ["C", "4e", 0.267, 0.6029, 0.5045], ["H", "4e", 0.1458, 0.1419, 0.209], ["H", "4e", 0.1499, 0.5798, 0.0242], ["H", "4e", 0.1651, 0.5846, 0.602], ["H", "4e", 0.2151, 0.5469, 0.4343], ["H", "4e", 0.3475, 0.2156, 0.7696], ["H", "4e", 0.5284, 0.6071, 0.5189], ["O", "4e", 0.4193, 0.7164, 0.1166], ["N", "4e", 0.089, 0.6403, 0.9743], ["N", "4e", 0.1891, 0.2149, 0.6907], ["S", "4e", 0.2786, 0.0313, 0.6788]], "relaxed_in": "r²SCAN+rVV10", "starting_structure": "a measured one from the Crystallography Open Database"}, "ground_state": {"method": "r²SCAN+rVV10", "program": "dft", "energy_above_hull_meV_per_atom": 137, "band_gap_eV": 2.96, "magnetic_order": "none"}, "notes_on_the_results": {"notes": ["Spin–orbit coupling doesn't change the gap in r²SCAN on this structure, and so is taken not to change HSE06's.", "The remaining notes are on the crystal's structure and ground state.", "Its volume ends 6% smaller than in the measured structure from which it began. The calculation leaves out thermal and zero-point expansion.", "Another structure of this formula, a measured one (COD 1511815) in space group P2_1/c too, made of separate C₅H₆ON₂S molecules whose atoms are bonded differently, lies 11 meV per atom below the crystal."]}, "run_times": {"this_property": ["HSE06 single point with band energies (60 atoms, 20 k-points, bands at 7 k-points): 34 s on 32 vCPUs (Intel Xeon).", "r²SCAN single point, 2 runs (60 atoms): 6 s (20 k-points) and 19 s (72 k-points) on 16 vCPUs.", "r²SCAN single point with band energies, 2 runs (60 atoms, 20 k-points): 11 s (bands at 27 k-points) and 39 s (bands at 45 k-points) on 16 vCPUs.", "r²SCAN+SOC single point with band energies (60 atoms, 20 k-points, with a search for the band edges over many further k-points): 22 s on 16 vCPUs (Intel Xeon).", "Together these used 44 vCPU-minutes.", "Of these, the runs added for a study of the band edges with spin–orbit coupling (methods run: r²SCAN, r²SCAN+SOC) used 26 vCPU-minutes.", "A calculation may also rest on runs that weren't added for it."]}}